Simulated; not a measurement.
{"formula": "V2CrCo3Ga2", "space_group": "Pn-3m", "property": "magnetocrystalline anisotropy and orbital moments", "method": {"name": "r²SCAN with spin–orbit coupling, by second variation with a local stand-in for r²SCAN's exchange–correlation kernel in the spins' response", "program": "dft", "known_error": "We haven't tested its orbital moments against measurements."}, "notes": ["In the calculated order, spins are opposed in all of the Co–Cr pairs at 2.88 Å and in none of the Co–Co pairs at 4.07 Å. The real crystal's pattern can be another.", "Orbital moments are means over a site's atoms, within atomic spheres, in second variation, and positive where parallel to the atom's spin.", "The finest k-mesh has 256 points, with 111 empty bands and a smearing of 0.1 eV.", "The remaining notes are on the crystal's structure and ground state.", "r²SCAN puts the magnetic metals Cr, Fe and Co too low in energy beside many of their compounds, so one that has been made can seem unstable, most of all where that element is among its competing phases.", "r²SCAN can give a metal moments that are too large, or that the real one lacks, and can choose the wrong order."], "structure": {"origin_choice": 2, "cell": {"a": 5.756}, "sites": [["V", "4b", 0, 0, 0], ["Cr", "2a", 0.25, 0.25, 0.25], ["Co", "6d", 0.25, 0.75, 0.75], ["Ga", "4c", 0.5, 0.5, 0.5]], "relaxed_in": "r²SCAN", "starting_structure": "a calculated one, made by putting other elements into a structure from the Materials Project or the Crystallography Open Database and relaxing it with the learned potential PET-OMat"}, "values": {"anisotropy_constant_MJ_per_m3": null, "spin_magnetisation_T": 0.12, "orbital_moments_μB": {"spins along a": {"V": 0.002, "Cr": -0.005, "Co": 0.019}}}, "ground_state": {"method": "r²SCAN", "program": "dft", "energy_above_hull_meV_per_atom": 25, "magnetic_order": "ferrimagnetic"}, "notes_on_the_results": {"notes": ["Spin–orbit coupling is added to the collinear state by second variation. In r²SCAN the spin moments within atomic spheres are V 0.41, Cr −2.06, Co 0.90 μB.", "The crystal and its order are cubic, so to second order in the coupling no direction is favoured. The fourth-order constant that is left isn't calculated. In a metal it is usually some hundredths of a MJ/m³, but can be much more where an atom has a large orbital moment."]}, "run_times": {"this_property": ["r²SCAN single point with force-theorem magnetic anisotropy (16 atoms, 256 k-points, spin-polarised): 23 s on 16 vCPUs (AMD EPYC)."]}}